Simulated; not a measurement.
{"formula": "RhPt4Zn5", "space_group": "P4/mmm", "property": "orbital make-up of the electronic states", "method": {"name": "r²SCAN, with Löwdin's projections of the states", "program": "our DFT code", "known_error": "In our tests on 61 crystals, our DFT code and VASP agreed within 0.05 eV on a centre and 1 point on a share nine times in ten, but another choice of orbitals often changes a share by 10 to 60% of itself, and typically moves a centre by 0.1 eV, or by 0.3 for an early metal's d and 0.7 for a metal's p."}, "notes": ["Our DFT code projects the states on free atoms' orbitals, made orthogonal by Löwdin's method, and our own script averages over energy, so counts and shares are approximate.", "A shell's centre is the mean energy of the middle 80% of its filled states, over all its element's atoms, and its marks are the means around their 10% and 90% points. Its count includes its share of the bonds, so a formally empty shell has one too.", "In our tests against measurement (in arXiv:1505.05245 and arXiv:2007.11150), r²SCAN put the d states of Zn and Cd 1.6 to 3.2 eV too high.", "Energies are from the Fermi level, and states are counted down to −12 eV, or −17 for Zn 3d. A shell may have gaps between its marks, so its centre is a mean and needn't be a level. Weight in a distant band can pull a mark far out, and the centre too.", "Densities of states are of both spins, and are converged to about 5%, except beside narrow peaks and in dips. Those at the Fermi level are averaged over about 0.1 eV, so beside a steep edge they take in its tail.", "These states are calculated without spin–orbit coupling, which would split Pt 5d."], "caution": "Some of these results are doubtful; see the notes after them.", "structure": {"cell": {"a": 3.067, "c": 14.812}, "sites": [["Rh", "1a", 0, 0, 0], ["Pt", "2g", 0, 0, 0.1985], ["Pt", "2g", 0, 0, 0.3997], ["Zn", "1d", 0.5, 0.5, 0.5], ["Zn", "2h", 0.5, 0.5, 0.095], ["Zn", "2h", 0.5, 0.5, 0.2982]], "relaxed_in": "r²SCAN", "starting_structure": "a calculated one from the Alexandria database"}, "values": {"filled_shells": {"Rh 4d": {"electrons_per_atom": 8.8, "centre_eV": -2.15, "lower_mark_eV": -5.0, "upper_mark_eV": -0.8}, "Pt 5d": {"electrons_per_atom": 9.3, "centre_eV": -3.55, "lower_mark_eV": -6.4, "upper_mark_eV": -1.8}, "Zn 3d": {"electrons_per_atom": 10.0, "centre_eV": -7.4, "lower_mark_eV": -8.0, "upper_mark_eV": -6.2}}, "states_at_the_fermi_level_per_eV_per_atom": 0.28, "mean_states_per_eV_per_atom_in_ranges_from_the_fermi_level": {"−1.5 to 0 eV": 0.49, "−0.3 to 0 eV": 0.26, "0 to 0.3 eV": 0.27, "0 to 1.5 eV": 0.3}, "shares_at_the_fermi_level_percent": {"Pt 5d": 39, "Rh 4d": 11, "Zn 3d": 2, "the rest": 48}, "states_at_the_fermi_level_per_eV_per_atom_of_its_element": {"Rh 4d": 0.3, "Pt 5d": 0.28, "Zn 3d": 0.009}}, "ground_state": {"method": "r²SCAN", "program": "our DFT code", "energy_above_hull_meV_per_atom": 33, "magnetic_order": "none"}, "notes_on_the_results": {"notes": ["Within 1.5 eV of the Fermi level the density of states, per eV and atom and averaged over about 0.1 eV, is highest (0.86) at −1.25 eV. Within 1.5 eV of the Fermi level it is lowest (0.25) at +0.35 eV.", "The rest of the states lies in shells that aren't named, such as most elements' outer s, or in no orbital, as between the atoms. At the Fermi level it is so large that the named shells are a poor description. Most metals' empty p shells aren't projected on, so their neighbours' counts and shares take in part of that weight."]}, "run_times": {"this_property": ["Our DFT code, r²SCAN single point with density of states (10 atoms, 432 k-points, 2,205-point k-mesh for the density of states): 17 s on 16 vCPUs (AMD EPYC)."]}}